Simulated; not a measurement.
{"formula": "RbGeBrF2", "space_group": "P2_1/m", "property": "relaxed structure and formation energy", "method": {"name": "r²SCAN+rVV10", "program": "dft"}, "notes": ["The hull is built from a list of measured and predicted phases of these elements, in the same method. Most of those were relaxed by a learned potential and then loosely by DFT, which in a few left the potential's cell as it was.", "The formation energy is relative to bcc Rb, diamond Ge, solid Br₂ and F₂ molecules.", "Our list of phases has no other structure of this formula, so none was compared.", "The gap of a halide in r²SCAN+rVV10 is typically 25 to 35% too narrow, by our tests."], "structure": {"cell": {"a": 5.848, "b": 6.306, "c": 7.277, "beta": 111.62}, "sites": [["Rb", "2e", 0.151, 0.25, 0.3391], ["Ge", "2e", 0.3498, 0.25, 0.8891], ["Br", "2e", 0.759, 0.25, 0.8282], ["F", "4f", 0.2289, 0.0425, 0.7037]], "relaxed_in": "r²SCAN+rVV10", "before_relaxation": {"source": "a calculated one, made by putting other elements into a structure from the Materials Project or the Crystallography Open Database and relaxing it with the learned potential PET-OMat", "space_group": "P2_1/m", "cell": {"a": 5.982, "b": 6.526, "c": 7.75, "beta": 106.3}, "sites": [["Rb", "2e", 0.1135, 0.25, 0.3287], ["Ge", "2e", 0.3382, 0.25, 0.855], ["Br", "2e", 0.7725, 0.25, 0.8504], ["F", "4f", 0.2507, 0.045, 0.6803]]}}, "values": {"formation_energy_eV_per_atom": -2.156, "energy_above_hull_meV_per_atom": 73, "cohesive_energy_eV_per_atom": 3.79, "band_gap_eV": 4.08, "gap_is_direct": false, "least_direct_gap_eV": 4.12, "density_g_per_cm3": 3.67, "volume_Å3_per_atom": 24.95, "magnetic_order": "none", "dimensions_of_bonding": 3, "is_polar": false, "nearest_neighbours_Å": {"Ge–F": 1.83, "Ge–Br": 2.59, "Rb–F": 2.82}, "neighbours": {"Rb": "4 F (2 at 2.82 and 2 at 2.84 Å) and 3 Br (2 at 3.49 and 1 at 3.58 Å) [1 more Br at 4.00 Å]", "Ge": "2 F at 1.83 Å (92° apart) and 1 Br at 2.59 Å [GeF₂Br trigonal pyramid]", "Br": "1 Ge at 2.59 Å and 3 Rb (2 at 3.49 and 1 at 3.58 Å)", "F": "1 Ge at 1.83 Å and 2 Rb at 2.82 and 2.84 Å"}, "shortest_distances_of_other_pairs_Å": {"Ge–Ge": 3.68, "Rb–Ge": 3.73}, "lowest_mixture_of_other_formulas": [{"formula": "Rb2GeF6", "space_group": "P-3m1", "share_of_atoms": 0.6, "formation_energy_eV_per_atom": -3.055, "structure_is_from": "the Materials Project"}, {"formula": "RbGeBr3", "space_group": "P2_12_12_1", "share_of_atoms": 0.333, "formation_energy_eV_per_atom": -1.19, "structure_is_by_analogy": true}, {"formula": "Ge", "share_of_atoms": 0.067}], "energy_above_that_mixture_meV_per_atom": 73}, "notes_on_the_results": {"notes": ["DFT reaches this structure both by itself and after a learned potential has taken the relaxation's first steps. No distortion of lower symmetry was looked for, except any that an order of spins or orbitals brings, so the crystal may be unstable against one.", "The RbGeBr₃ in the mixture lies 4 meV per atom below a measured form, which is in space group Pna2_1 (COD 1541040).", "No moments survive from a start with parallel spins.", "The band gap is indirect, from the zone-boundary point k = (0.5, 0.5, 0) to the zone-boundary point k = (0.5, 0, −0.5). The least direct gap lies at the zone-boundary point k = (0.5, 0, −0.5). Here k is in the reciprocal axes of the conventional cell."], "on_the_method": {"known_error": "On compounds with a large volume per atom in our tests, it missed measured formation enthalpies by 0.06 eV per atom and volumes by 1.7% on average. Its competing phases and elements may have used any of our builds. Put on one zero, their energies agreed within 0.13 meV per atom in nine of ten, but about one magnetic run in fifty ended in another state."}}, "run_times": {"relaxation_and_ground_state": ["r²SCAN+rVV10 single point, 3 runs (10 atoms): from 11 s (30 k-points, spin-polarised) to 24 s (36 k-points, spin-polarised) on 4 vCPUs (Intel Xeon), summing to 52 s.", "r²SCAN+rVV10 relaxation (10 atoms, 36 k-points, 9 steps): 12 s on 16 vCPUs (Intel Xeon).", "r²SCAN+rVV10 relaxation, 2 runs (10 atoms, 24 k-points): 8 s (2 steps) and 11 s (7 steps) on 4 vCPUs (Intel Xeon).", "r²SCAN+rVV10 single point with band energies (10 atoms, 36 k-points, bands at 103 k-points): 7 s on 16 vCPUs (Intel Xeon).", "r²SCAN+rVV10 single point with band energies, 2 runs (10 atoms, 36 k-points): 8 s (bands at 15 k-points) and 14 s (bands at 40 k-points) on 4 vCPUs (Intel Xeon).", "Together these used 11 vCPU-minutes."]}}